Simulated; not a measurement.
{"formula": "LaCu2InO4", "space_group": "P-3m1", "property": "infrared spectrum", "method": {"name": "r²SCAN, from the harmonic vibrations at Γ and the Born charges", "program": "dft", "known_error": "In our tests of r²SCAN on 200 measured infrared and Raman lines of 41 crystals, half of the frequencies were within 1.6% and nine in ten within 7%, soft ones worst, but no intensity was compared with a measurement."}, "notes": ["By symmetry, the optical modes are 3A1g + 3Eg, seen in Raman spectra alone; and 4A2u + 4Eu, seen in infrared spectra alone.", "Only a few kinds of bond are examined in naming a mode's motion, so it may also stretch others.", "The lines are at their harmonic, transverse frequencies. Stability away from Γ wasn't calculated. Intensities are areas, averaged over directions and for a mole of the formula as it's written. A relative one has the largest as 100, and is null where symmetry forbids the line. Brackets give the direction of the field that is absorbed. Only the main shares of the kinetic energy are given.", "The remaining notes are on the crystal's structure and ground state.", "r²SCAN binds monovalent Cu in oxides too weakly against divalent Cu and the metal, by about 0.1 eV for each Cu atom in our test against measurement. So it makes Cu₂O unstable against CuO and Cu, though the real one is stable.", "r²SCAN puts Cu's and Ag's filled d levels too high, so such a compound's gap is typically 0.8 to 1.5 eV too narrow, and can close."], "values": {"infrared_active_lines": 8, "strongest_line_cm-1": 306, "its_intensity_km_per_mol": 2367, "total_intensity_km_per_mol": 3945, "highest_polar_longitudinal_frequency_cm-1": 703, "lines": [{"frequency_cm-1": 30, "symmetry": "Eu (⊥ c)", "relative_intensity": 0, "raman_active": false, "kinetic_energy": "In 41%, La 40%, O 19%"}, {"frequency_cm-1": 106, "symmetry": "Eg", "relative_intensity": null, "raman_active": true, "kinetic_energy": "Cu 98%", "motion": "shifts CuO₂ groups"}, {"frequency_cm-1": 118, "symmetry": "Eu (⊥ c)", "relative_intensity": 7, "raman_active": false, "kinetic_energy": "Cu 67%, In 19%"}, {"frequency_cm-1": 155, "symmetry": "A2u (∥ c)", "relative_intensity": 0, "raman_active": false, "kinetic_energy": "In 54%, La 44%"}, {"frequency_cm-1": 204, "symmetry": "A1g", "relative_intensity": null, "raman_active": true, "kinetic_energy": "Cu 81%, O 19%", "motion": "shifts CuO₂ groups"}, {"frequency_cm-1": 221, "symmetry": "A2u (∥ c)", "relative_intensity": 10, "raman_active": false, "kinetic_energy": "Cu 44%, La 23%, In 19%", "motion": "shifts CuO₂ groups"}, {"frequency_cm-1": 267, "symmetry": "Eu (⊥ c)", "relative_intensity": 0, "raman_active": false, "kinetic_energy": "O 81%", "motion": "turns CuO₂ groups"}, {"frequency_cm-1": 306, "symmetry": "Eu (⊥ c)", "relative_intensity": 100, "raman_active": false, "kinetic_energy": "O 86%", "motion": "bends CuO₂ groups"}, {"frequency_cm-1": 313, "symmetry": "Eg", "relative_intensity": null, "raman_active": true, "kinetic_energy": "O 100%", "motion": "turns CuO₂ groups"}, {"frequency_cm-1": 345, "symmetry": "Eg", "relative_intensity": null, "raman_active": true, "kinetic_energy": "O 98%", "motion": "bends CuO₂ groups"}, {"frequency_cm-1": 615, "symmetry": "A2u (∥ c)", "relative_intensity": 39, "raman_active": false, "kinetic_energy": "O 75%, Cu 25%", "motion": "stretches Cu–O antisymmetrically"}, {"frequency_cm-1": 640, "symmetry": "A2u (∥ c)", "relative_intensity": 11, "raman_active": false, "kinetic_energy": "O 95%", "motion": "stretches Cu–O"}, {"frequency_cm-1": 648, "symmetry": "A1g", "relative_intensity": null, "raman_active": true, "kinetic_energy": "O 99%", "motion": "stretches Cu–O symmetrically"}, {"frequency_cm-1": 709, "symmetry": "A1g", "relative_intensity": null, "raman_active": true, "kinetic_energy": "O 81%, Cu 19%", "motion": "stretches Cu–O antisymmetrically"}]}, "structure": {"cell": {"a": 3.607, "c": 11.379}, "sites": [["La", "1a", 0, 0, 0], ["Cu", "2d", "1/3", "2/3", 0.2604], ["In", "1b", 0, 0, 0.5], ["O", "2d", "1/3", "2/3", 0.1021], ["O", "2d", "1/3", "2/3", 0.4196]], "relaxed_in": "r²SCAN", "starting_structure": "a calculated one from the Open Quantum Materials Database"}, "ground_state": {"method": "r²SCAN", "program": "dft", "energy_above_hull_meV_per_atom": 131, "magnetic_order": "none"}, "notes_on_the_results": {"notes": ["The Born charges, as means over directions and each element's atoms, are 4.18 for La, 0.37 for Cu, 3.41 for In and −2.08 for O. A line's dipole needn't follow from the mean Born charges, since their principal values run from −0.09 to 1.30 for Cu."]}, "run_times": {"this_property": ["r²SCAN DFPT Γ-point phonons, permittivity and Born charges with their ground state (8 atoms, 225 k-points, further k-points of its own for the field's response): 76 s on 16 vCPUs (Intel Xeon)."]}}